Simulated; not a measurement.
{"formula": "Pb5S2I6", "space_group": "C2/m", "property": "relaxed structure and ground state", "method": {"name": "r²SCAN+D3", "program": "dft", "in_general": "The crystal is relaxed with density functional theory in a plane-wave PAW code, using r²SCAN+D3, with spin. That is r²SCAN, a meta-GGA functional, with the D3(BJ) correction for dispersion forces. DFT starts from a learned potential's guess (PET-MAD or PET-OMat) where that lies near the starting structure, and from the starting structure too where the guess goes far. A few collinear magnetic orders are tried wherever a moment survives, and the relaxation keeps the starting symmetry unless such an order lowers it. All this is at 0 K, for perfectly ordered crystals, without zero-point energy, spin–orbit coupling or a Hubbard U. D3 adds an attraction between pairs of atoms, whose strength goes by their elements and their numbers of neighbours. It is used with Becke–Johnson damping and without its three-body term. D4 has one, but its pair terms differ too, since they depend on charges and have other fitted numbers. In the binding between layers, chains or molecules, that difference outweighed the triples in about half of 38 crystals that we compared. For some elements the pairs' strength can change abruptly with the number of neighbours, which put steps of up to 75 meV per atom in the energies of their measured crystals as we scaled the cells. Such steps turned up with Cr, Mn, Fe, Co, Ni, Ge, Mo, Tc, Ru, Pd, In, Sn, W, Re, Tl and Pb, though seldom with some of them.", "caveats": ["Spin–orbit coupling, which is left out, may narrow this gap. In our tests on 186 insulators with lead, pooled over methods from PBE and r²SCAN to hybrids and G₀W₀, it took 0.3 eV off the gap in the median, and up to 1.4."]}, "notes": ["The dispersion term of r²SCAN+D3 can change abruptly with an atom's number of neighbours. As we scaled measured crystals' cells, this put steps of up to 6 meV per atom in the energies of some with Pb. We didn't check this crystal or its elements' references for such a step. One could make its cell and energy wrong."], "structure": {"cell": {"a": 14.467, "b": 4.456, "c": 14.697, "beta": 98.12}, "sites": [["Pb", "2a", 0, 0, 0], ["Pb", "4i", 0.1277, 0, 0.4638], ["Pb", "4i", 0.2158, 0, 0.7595], ["S", "4i", 0.2809, 0, 0.5949], ["I", "4i", 0.1207, 0, 0.203], ["I", "4i", 0.3646, 0, 0.0655], ["I", "4i", 0.4268, 0, 0.3564]], "relaxed_in": "r²SCAN+D3", "starting_structure": "a measured one from the Crystallography Open Database", "before_relaxation": {"space_group": "C2/m", "cell": {"a": 14.338, "b": 4.437, "c": 14.552, "beta": 98.04}, "sites": [["Pb", "2a", 0, 0, 0], ["Pb", "4i", 0.1266, 0, 0.4633], ["Pb", "4i", 0.2164, 0, 0.7606], ["S", "4i", 0.2803, 0, 0.5943], ["I", "4i", 0.1185, 0, 0.2043], ["I", "4i", 0.3637, 0, 0.064], ["I", "4i", 0.4266, 0, 0.3565]]}}, "values": {"volume_Å3_per_atom": 36.07, "density_g_per_cm3": 6.59, "formation_energy_eV_per_atom": -0.726, "band_gap_eV": 2.13, "least_direct_gap_eV": 2.13, "magnetic_order": "none"}, "measured": ["Measured at an unlisted temperature: a = 14.338 Å, b = 4.437 Å, c = 14.552 Å and β = 98.04° (Zeitschrift für Naturforschung B 25, 223, 1970; COD 7222854). The relaxed volume is 2.3% larger. In the measured cell, the relaxed fractional coordinates put every atom within 0.04 Å of its measured place."], "notes_on_the_results": {"notes": ["Relaxed Pb₅S₂I₆: space group C2/m, 13 atoms in the primitive cell, 36.07 Å³ per atom, 6.59 g/cm³", "Neighbours: Pb1 has 6 I (4 at 3.20 and 2 at 3.24 Å) [PbI₆ octahedron]. Pb2 has 3 S (1 at 2.72 and 2 at 2.79 Å) and 5 I (2 at 3.63 and 3 at 3.82 Å). Pb3 has 1 S at 2.72 Å and 6 I (2 at 3.24, 2 at 3.34 and 2 at 3.71 Å). S has 4 Pb (2 at 2.72 and 2 at 2.79 Å). I1 has 4 Pb (3 at 3.24 and 1 at 3.82 Å). I2 has 4 Pb (2 at 3.20 and 2 at 3.71 Å, the nearest two 88° apart). I3 has 6 Pb (2 at 3.34, 2 at 3.63 and 2 at 3.82 Å). The shortest Pb–Pb distance is 3.99 Å.", "Formation energy: −0.726 eV per atom, from fcc Pb (space group Fm-3m), orthorhombic S₈ (space group Fddd) and solid I₂ (space group Cmce).", "Magnetism: no moments survive from a start with parallel spins.", "Band gap (r²SCAN+D3): 2.13 eV, direct, at the zone-boundary point k = (1, 0, 0). Spin–orbit coupling, which is left out, may narrow this gap. In our tests on 186 insulators with lead, pooled over methods from PBE and r²SCAN to hybrids and G₀W₀, it took 0.3 eV off the gap in the median, and up to 1.4. Here k is in the reciprocal axes of the conventional cell."]}, "run_times": {"this_calculation": ["r²SCAN+D3 single point (13 atoms, 25 k-points, spin-polarised): 33 s on 4 vCPUs (Intel Xeon).", "r²SCAN+D3 relaxation, 2 runs (13 atoms): 9 s (80 k-points, 2 steps) and 11 s (25 k-points, 8 steps) on 16 vCPUs.", "r²SCAN+D3 single point with band energies (13 atoms, 25 k-points, bands at 63 k-points): 8 s on 16 vCPUs (AMD EPYC).", "r²SCAN+D3 single point with band energies (13 atoms, 25 k-points, bands at 10 k-points): 14 s on 4 vCPUs (Intel Xeon).", "s-dftd3, D3 dispersion energies at several volumes (13 atoms): 1 s on 4 vCPUs (AMD EPYC).", "Together these used 11 vCPU-minutes."]}}